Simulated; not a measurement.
{"formula": "Ru6SiP3", "space_group": "P2_1/m", "property": "relaxed structure and formation energy", "method": {"name": "r²SCAN", "program": "dft", "known_error": "On compounds other than oxides and halides in our tests, it missed measured formation enthalpies by 0.06 eV per atom and volumes by 1.6% on average. Its competing phases and elements may have used any of our builds. Put on one zero, their energies agreed within 0.13 meV per atom in nine of ten, but about one magnetic run in fifty ended in another state."}, "notes": ["A learned potential took the relaxation's first steps, and DFT finished it. No distortion of lower symmetry was looked for, except any that an order of spins or orbitals brings, so the crystal may be unstable against one.", "The hull is built from a list of measured and predicted phases of these elements, in the same method. Most of those were relaxed by a learned potential and then loosely by DFT, which in a few left the potential's cell as it was.", "In our tests the cohesive energies of 22 transition metals missed by 0.4 eV per atom on average, and a compound carries its elements' errors in proportion.", "The states at the Fermi level are averaged over about 0.1 eV.", "A label such as Ru1 counts that element's sites, in the structure's order.", "The formation energy is relative to hcp Ru, diamond Si and black P (measured enthalpies usually start from red P or else from white P, which lies higher).", "Our list of phases has no other structure of this formula, so none was compared."], "structure": {"cell": {"a": 8.72, "b": 3.658, "c": 8.946, "beta": 105.36}, "sites": [["Ru", "2e", 0.046, 0.25, 0.3935], ["Ru", "2e", 0.2395, 0.25, 0.1935], ["Ru", "2e", 0.2384, 0.25, 0.7001], ["Ru", "2e", 0.5456, 0.25, 0.3993], ["Ru", "2e", 0.5531, 0.25, 0.9048], ["Ru", "2e", 0.887, 0.25, 0.0678], ["Si", "2e", 0.9504, 0.25, 0.7947], ["P", "2e", 0.3094, 0.25, 0.963], ["P", "2e", 0.6153, 0.25, 0.668], ["P", "2e", 0.8141, 0.25, 0.4625]], "relaxed_in": "r²SCAN", "before_relaxation": {"source": "a calculated one from the Alexandria database", "space_group": "P2_1/m", "cell": {"a": 8.796, "b": 3.678, "c": 9.005, "beta": 105.43}, "sites": [["Ru", "2e", 0.0453, 0.25, 0.3928], ["Ru", "2e", 0.239, 0.25, 0.1934], ["Ru", "2e", 0.24, 0.25, 0.6991], ["Ru", "2e", 0.5445, 0.25, 0.398], ["Ru", "2e", 0.5519, 0.25, 0.9034], ["Ru", "2e", 0.885, 0.25, 0.068], ["Si", "2e", 0.9511, 0.25, 0.7955], ["P", "2e", 0.3088, 0.25, 0.9624], ["P", "2e", 0.6176, 0.25, 0.6672], ["P", "2e", 0.8136, 0.25, 0.4639]]}}, "values": {"formation_energy_eV_per_atom": -0.444, "energy_above_hull_meV_per_atom": 105, "cohesive_energy_eV_per_atom": 5.7, "band_gap_eV": 0.0, "states_at_fermi_level_per_eV_per_atom": 0.63, "unenhanced_sommerfeld_coefficient_mJ_per_K2_per_mol_of_atoms": 1.49, "density_g_per_cm3": 8.78, "volume_Å3_per_atom": 13.76, "magnetic_order": "none", "dimensions_of_bonding": 3, "is_polar": false, "nearest_neighbours_Å": {"Ru–P": 2.26, "Ru–Si": 2.44}, "neighbours": {"Ru1 and Ru2": "3 P at 2.27 to 2.38 Å, 2 Si at 2.49 Å and 7 Ru at 2.77 to 3.02 Å", "Ru3": "3 P (1 at 2.27 and 2 at 2.31 Å), 8 Ru at 2.81 to 3.17 Å and 1 Si at 2.85 Å", "Ru4": "4 P (1 at 2.26, 2 at 2.29 and 1 at 2.32 Å) and 7 Ru at 2.81 to 3.20 Å", "Ru5": "4 P (2 at 2.32 and 2 at 2.33 Å) and 8 Ru at 2.82 to 3.20 Å [RuP₄ tetrahedron, angles 103 to 131°]", "Ru6": "3 Si (2 at 2.44 and 1 at 2.64 Å), 2 P at 2.47 Å and 9 Ru at 2.88 to 3.17 Å", "Si": "8 Ru at 2.44 to 2.85 Å and 2 P at 2.84 and 2.89 Å [1 more P at 3.09 Å]", "P1": "7 Ru at 2.27 to 2.47 Å", "P2 and P3": "6 Ru at 2.26 to 2.38 Å and 1 Si at 2.84 to 2.89 Å"}, "shortest_distances_of_other_pairs_Å": {"Si–Si": 3.66}, "lowest_mixture_of_other_formulas": [{"formula": "Ru3P2", "space_group": "P-3m1", "share_of_atoms": 0.75, "formation_energy_eV_per_atom": -0.557, "structure_is_from": "Alexandria"}, {"formula": "RuSi", "space_group": "P2_13", "share_of_atoms": 0.2, "formation_energy_eV_per_atom": -0.66, "structure_is_from": "the Materials Project"}, {"formula": "Ru", "share_of_atoms": 0.05}], "energy_above_that_mixture_meV_per_atom": 105}, "notes_on_the_results": {"notes": ["Through its 2 to 4 P, each Ru shares edges with 1 to 5 Ru, and corners with 9 to 14 Ru (Ru–P–Ru 76 to 163°). That count leaves out Si.", "No lower state came from starting with parallel or opposed spins."]}, "run_times": {"relaxation_and_ground_state": ["The learned potential PET-MAD, first guess at the structure, which DFT may not use (20 atoms): 16 s on 4 vCPUs (AMD EPYC).", "r²SCAN single point (20 atoms, 40 k-points, spin-polarised): 64 s on 4 vCPUs (Intel Xeon).", "r²SCAN single point, 11 runs (20 atoms): from 9 s (120 k-points, light settings) to 36 s (120 k-points, spin-polarised, light settings) on 16 vCPUs (Intel Xeon), summing to 4.1 min.", "r²SCAN relaxation (20 atoms, 150 k-points, 9 steps): 24 s on 16 vCPUs (AMD EPYC).", "r²SCAN single point with band energies (20 atoms, 168 k-points, bands at 234 k-points): 42 s on 16 vCPUs (Intel Xeon).", "Together these used 89 vCPU-minutes."]}}